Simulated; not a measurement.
{"series": "interstitial Zn in a stack of amorphous Al₂O₃ on amorphous InGa₃Zn₂O₈, by its depth at interface 2, amorphous InGa₃Zn₂O₈ over amorphous Al₂O₃", "what_changes": "its depth, and with it the local bonds and strain, and the potential of any built-in field, which in a glass is an accident of this small cell", "about": "These values are gathered from the members' own records, and the series may have further members that aren't given here. A pair of members is compared in the methods that have both. The methods disagree on it if two put it in opposite orders, each by more than any stated margin, and it's otherwise too close to tell if one is within that margin. Signs are counted likewise. A percentage is null where the mean size is within the margin. Agreement between methods doesn't show that they're right.", "quantities": [{"quantity": "the formation energy of charge +2, in eV, with atoms exchanged with their elements and the Fermi level at the valence edge of amorphous InGa₃Zn₂O₈", "methods_and_checks": ["Plane-wave PAW DFT, with waves that fade out about a cutoff of 510 eV and end at 561, the one k-point (¼, ¼, ¼) and 0.01 eV of Gaussian smearing. The meta-GGA r²SCAN and the screened hybrid HSE06 each relaxed all the atoms, at a fixed lattice. Each cell is a periodic stack of 200 to 350 atoms or so, and a charge's images are corrected for in a model of layered dielectrics. Each charge has the lowest form that a search found near that site with the charge kept at the defect. Where a level lies outside the stack's gap, one of its charges is only metastable, and may lie several eV over a form that gives its carrier to the bands. A layer's band edges are calculated apart, in the same functional on a k-mesh, and lined up by the potential at its inner atoms. They are the bulk material's, and lack a thin layer's confinement, though a monolayer's are those of the lone sheet. A crystal's have r²SCAN's shift from spin–orbit coupling, which nothing else has, and a glass's lie in the tails of its bands. Against 10 measured levels of dangling bonds at Si and SiC under SiO₂, HSE06 was 0.58 eV off on average (28% of the gap). That failed our check, as it did no better between like cases than predicting no change. On Si its +1/0 levels were on average 0.31 eV too low (28%), and its 0/−1 levels 0.13 eV too high (12%). On SiC those of a C adatom over a second-layer C, which may not be the measured centre, were 2.01 eV too high (62%). Against 46 measured levels of main-group defects in bulk crystals, placed in the middle of such stacks' channels, HSE06 gave a value for 43, and was 0.13 eV off on average (7% of the gap). That missed our marks, but beat predicting no change between like cases. Against 24 measured levels of transition metals placed likewise, HSE06 was 0.18 eV off on average (13% of the gap). That passed our check. Against 9 measured levels in insulators, which are less surely assigned, HSE06 gave a value for 7, and was 0.54 eV off on average (8% of the insulator's calculated gap), mostly too low. That missed our marks, but beat predicting no change between like cases. Against 36 measured valence offsets at insulators, HSE06 was 0.73 eV off on average (36% of their size), mostly too low. That missed our marks, but beat predicting no change between like cases. HSE06's isotropic hyperfine couplings were a median of 22% from 9 measured ones. That missed our marks, but beat predicting no change between like cases."], "members": [{"member": "4.8 Å into the amorphous Al₂O₃ from interface 2, amorphous InGa₃Zn₂O₈ over amorphous Al₂O₃ (started beside O234)", "HSE06": -5.98, "HISS": -7.45, "r²SCAN": -4.2}, {"member": "1.6 Å into the amorphous Al₂O₃ from interface 2, amorphous InGa₃Zn₂O₈ over amorphous Al₂O₃ (started beside O73)", "HSE06": -6.03, "HISS": -7.34, "r²SCAN": -4.36}, {"member": "0.7 Å into the amorphous InGa₃Zn₂O₈ from interface 2, amorphous InGa₃Zn₂O₈ over amorphous Al₂O₃ (started beside O135)", "note": "In HSE06's charge +2 the stack has rebonded well beyond the defect, and an atom over 5 Å away has moved by over 1 Å. Its energy and levels include that rearrangement.", "HSE06": -5.02, "HISS": -6.26, "r²SCAN": -3.4}, {"member": "0.7 Å into the amorphous InGa₃Zn₂O₈ from interface 2, amorphous InGa₃Zn₂O₈ over amorphous Al₂O₃ (started beside O256)", "note": "In HSE06's charge +2 the stack has rebonded well beyond the defect, and an atom over 5 Å away has moved by over 1 Å. Its energy and levels include that rearrangement.", "HSE06": -5.02, "HISS": -6.26, "r²SCAN": -3.41}, {"member": "4.7 Å into the amorphous InGa₃Zn₂O₈ from interface 2, amorphous InGa₃Zn₂O₈ over amorphous Al₂O₃ (started beside O214)", "note": "In HSE06 these atoms have left their sites in the clean stack, by up to 2.1 Å: in charge +2, Zn48. The energies and levels of such a charge include that rearrangement. In HSE06's charge +2 the added atom has displaced one of the stack's own, which leaves Zn48 as the interstitial. In HSE06's charge +2 the atoms that have moved or rebonded reach nearly or right across the cell, so that form may need its own periodic images. ", "HSE06": -5.63, "HISS": -6.96, "r²SCAN": -3.94}, {"member": "5.8 Å into the amorphous InGa₃Zn₂O₈ from interface 1, amorphous InGa₃Zn₂O₈ under amorphous Al₂O₃ (started beside O242)", "HSE06": -5.21, "HISS": -6.35, "r²SCAN": -3.62}], "agreement": {"margin": 0.05, "all methods": {"on_each_member's_sign": {"agree": 6, "disagree": 0}, "on_each_pair's_order": {"agree": 13, "disagree": 1, "too_close_to_tell": 1}}, "HISS against HSE06": {"on_each_member's_sign": {"agree": 6, "disagree": 0}, "on_each_pair's_order": {"agree": 13, "disagree": 0, "too_close_to_tell": 2}, "mean_difference": -1.29, "mean_absolute_difference_as_percent_of_the_mean_size": 23.5, "mean_absolute_difference_in_changes_between_members_as_percent_of_their_mean_size": 23.8}, "r²SCAN against HSE06": {"on_each_member's_sign": {"agree": 6, "disagree": 0}, "on_each_pair's_order": {"agree": 13, "disagree": 0, "too_close_to_tell": 2}, "mean_difference": 1.66, "mean_absolute_difference_as_percent_of_the_mean_size": 30.3, "mean_absolute_difference_in_changes_between_members_as_percent_of_their_mean_size": 14.9}}}]}